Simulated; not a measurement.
{"formula": "TlAlP4O12", "space_group": "C2/m", "property": "electric field gradients and quadrupole couplings", "method": {"name": "r²SCAN", "program": "dft", "known_error": "In our tests on 74 crystals, 83 quadrupole couplings of various elements lay typically 10% from the measured ones, and within 25% four times in five, though small ones can be far off."}, "notes": ["The gradients are for atoms at rest. Vzz is the tensor's principal value of largest size. A coupling is the size of eQVzz/h, for the isotope's tabulated quadrupole moment Q (Stone, IAEA, INDC(NDS)-0833, 2021). A site's number counts its element's sites in the structure's order.", "Spin–orbit coupling is left out, which can move the gradients at and beside Tl. In our tests it moved some heavy elements' by next to nothing, and Bi's in Bi₂Se₃ by over half.", "We haven't compared a gradient at Tl with measurement, so the known error doesn't cover it.", "The remaining notes are on the crystal's structure and ground state.", "The gap in r²SCAN is typically 20 to 30% too narrow, by our tests.", "With spin–orbit coupling a gap in r²SCAN is usually too narrow, so it needn't be nearer the real one than the gap without."], "structure": {"cell": {"a": 16.739, "b": 12.367, "c": 5.083, "beta": 100.81}, "sites": [["Tl", "4i", 0.0939, 0, 0.7495], ["Al", "4e", 0.25, 0.25, 0], ["P", "8j", 0.0784, 0.2285, 0.1635], ["P", "8j", 0.193, 0.3792, 0.4709], ["O", "4g", 0, 0.2896, 0], ["O", "4i", 0.3345, 0, 0.6012], ["O", "8j", 0.0556, 0.1279, 0.2853], ["O", "8j", 0.1083, 0.3193, 0.3875], ["O", "8j", 0.1401, 0.2225, 0.9838], ["O", "8j", 0.2221, 0.37, 0.7651], ["O", "8j", 0.249, 0.1561, 0.7037]], "relaxed_in": "r²SCAN", "starting_structure": "a guess, made by putting other elements into another crystal's structure, and relaxing or resizing it with learned potentials"}, "values": {"sites": {"Tl": {"Vzz_1e21_V_per_m2": 4.32, "asymmetry": 0.66}, "Al": {"Vzz_1e21_V_per_m2": -1.05, "asymmetry": 0.41, "Vzz_axis": "at 17° to its shortest bond (to O)", "isotope": "27Al", "quadrupole_coupling_size_MHz": 3.73, "highest_NQR_line_MHz": 1.08}, "P1": {"Vzz_1e21_V_per_m2": -7.66, "asymmetry": 0.45}, "P2": {"Vzz_1e21_V_per_m2": -6.35, "asymmetry": 0.48}, "O1": {"Vzz_1e21_V_per_m2": 13.1, "asymmetry": 0.56, "isotope": "17O", "quadrupole_coupling_size_MHz": 8.1, "highest_NQR_line_MHz": 2.3}, "O2": {"Vzz_1e21_V_per_m2": 14.5, "asymmetry": 0.34, "isotope": "17O", "quadrupole_coupling_size_MHz": 8.97, "highest_NQR_line_MHz": 2.64}, "O3": {"Vzz_1e21_V_per_m2": 7.79, "asymmetry": 0.24, "isotope": "17O", "quadrupole_coupling_size_MHz": 4.82, "highest_NQR_line_MHz": 1.43}, "O4": {"Vzz_1e21_V_per_m2": 13.6, "asymmetry": 0.37, "isotope": "17O", "quadrupole_coupling_size_MHz": 8.41, "highest_NQR_line_MHz": 2.46}, "O5": {"Vzz_1e21_V_per_m2": 9.87, "asymmetry": 0.34, "isotope": "17O", "quadrupole_coupling_size_MHz": 6.11, "highest_NQR_line_MHz": 1.79}, "O6": {"Vzz_1e21_V_per_m2": 9.64, "asymmetry": 0.24, "isotope": "17O", "quadrupole_coupling_size_MHz": 5.97, "highest_NQR_line_MHz": 1.77}, "O7": {"Vzz_1e21_V_per_m2": 9.7, "asymmetry": 0.25, "isotope": "17O", "quadrupole_coupling_size_MHz": 6.0, "highest_NQR_line_MHz": 1.78}}}, "ground_state": {"method": "r²SCAN", "program": "dft", "energy_above_hull_meV_per_atom": 0, "magnetic_order": "none"}, "notes_on_the_results": {"notes": ["By Löwdin's projections, Al's p orbital along the axis of Vzz holds 0.41 electrons, and the two across it 0.41 each on average. These counts move charge from anions to cations, so they compare only between sites with like neighbours, and to about 0.03 electron. In our tests an imbalance of under 0.2 electron followed the gradient poorly."]}, "run_times": {"this_property": ["r²SCAN single point with electric field gradients (36 atoms, 81 k-points): 16 s on 16 vCPUs (Intel Xeon).", "r²SCAN single point (36 atoms, 81 k-points): 31 s on 16 vCPUs (Intel Xeon).", "Together these used 13 vCPU-minutes."]}}